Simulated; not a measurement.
{"material": "amorphous SiO₂/largely crystalline HfO₂ with an oxide layer of 50% Ce and 50% W", "family": "dipole layers between amorphous silica and largely crystalline hafnia", "design": {"dopant": "Ce", "codopant": "W", "share": 50}, "added_cations_1e14_per_cm2": {"Ce": 3.63, "W": 3.63}, "method": "Learned potentials made this structure. NEP89 quenched the two films, and PET-MAD relaxed them, and then, with every mass set to 25 u, melted the middle of the stack at 5000 K, held it at 3200 K for 4.5 ps, cooled it to 1400 K in 9 ps and then to 100 K, and relaxed it. r²SCAN at 500 eV (PAW, Γ point, dipole correction) then relaxed it for up to 12 steps, towards 0.12 eV/Å. Atoms tagged 0 stayed where the potentials put them, and those tagged 2 moved as one body. The undoped stacks' and crystalline oxides' values were calculated beforehand in the DFT code, with the same PAW files. A threshold shift is the vacuum step of a blank, which is the same stack with a layer of HfO₂, less this stack's.", "check_against_measurements": "This method missed its check: for six elements, differences between mean shifts were 0.32 V off, where 0.25 was allowed and predicting no change gives 0.44. That supports a large change's direction, and not its size. The other quantities are unchecked. No measured shift was compared for Ce. No measured shift was compared for W.", "limits": "There is no silicon channel, gate metal or fixed charge, and the layer was put at the interface by hand. The potentials have no explicit long-range electrostatics. PET-MAD's energies favour large dipoles more than r²SCAN's do, so it probably exaggerates differences between layers. The slab's free faces can set its gap. The melt's height is fixed by an assumed volume for each oxide, which the added thickness mostly repeats.", "note": "This is one small glass. Its step scatters from glass to glass by 0.6 to 1.2 V, depending on the layer, so only the mean of many is a prediction. A state's shares are as the DFT code divides it among the atoms, and another division would give other shares.", "zero_of_the_shifts": "The blank only adds HfO₂ to HfO₂, which should shift nothing, yet its vacuum step lies 0.26 ± 0.05 V from that of the stack with no layer, for an unknown cause. So the zero of these shifts is unsure by about that much, and those from the blank were mostly more negative than the measured ones.", "threshold_shift_of_all_cells_V": {"mean": -0.465, "standard_error": 0.059, "cells": 124, "mean_from_the_stack_with_no_layer": -0.196}, "r2SCAN": {"vacuum_step_hafnia_less_silica_eV": -1.711, "slab_gap_eV": 1.575, "highest_filled_state_shares": {"O": 0.95, "Si": 0.0, "Hf": 0.04, "Ce": 0.01, "W": 0.0}, "lowest_empty_state_shares": {"O": 0.04, "Si": 0.0, "Hf": 0.0, "Ce": 0.95, "W": 0.01}, "threshold_shift_V": 0.093, "largest_force_left_eV_per_angstrom": 1.172, "dopants": {"Ce": {"effective_coordination_number": 4.89, "oxygen_bond_angstrom": 2.233, "share_of_its_oxygens_on_Si": 0.14, "share_of_its_oxygens_on_Hf": 0.64}, "W": {"effective_coordination_number": 4.53, "oxygen_bond_angstrom": 1.842, "share_of_its_oxygens_on_Si": 0.05, "share_of_its_oxygens_on_Hf": 0.67}}, "Si_O_Si_bridges": 46, "oxygens_on_one_Si": 4, "O_O_bonds": 0}, "structure_from_the_learned_potentials": {"cell_angstrom": [10.5, 10.5, 30.0], "elements": "O O O O Si O Si O O O O O Si O O Si Si Si O Si Si O O O Si O Si O O Si O O O Si O O O O O Si Si O O Si O O O O O Si Si O O O O O O Si Si O Si O O O Si Si O O Si O O Si O O Hf Hf O O O O O O O O O Hf Hf O Hf O Hf Hf Hf Hf O O Hf O Hf O O O O O O O O Hf Hf O Hf Hf Hf O O O Hf O O O O O O Hf O Hf O O O O O O Hf Hf O O O Hf O O O O Hf Hf Ce O O W O O O O Ce W O O O O Ce W O W O O O O O O O O Ce O", "tags": "1011000011011110101110010000111011011111000100010111010000001110010100101121121211222112121112222122121112122222112222212112111112122121111222121111111111111111111111111111", "positions_angstrom": [[3.595, 8.567, 9.994], [8.443, 6.073, 7.786], [5.27, 3.574, 11.294], [4.238, 1.986, 13.17], [9.724, 2.888, 8.267], [2.887, 0.908, 7.972], [4.263, 3.494, 6.939], [10.034, 6.24, 5.776], [1.03, 9.334, 9.842], [0.392, 8.058, 11.937], [4.219, 4.968, 6.273], [9.596, 6.419, 10.342], [3.836, 1.711, 9.08], [4.067, 6.104, 10.658], [3.308, 1.831, 10.606], [7.697, 0.242, 5.797], [3.897, 2.805, 11.777], [8.454, 5.959, 6.153], [7.438, 1.087, 11.136], [2.037, 4.838, 13.082], [4.409, 6.489, 12.202], [3.634, 6.554, 8.134], [2.22, 6.694, 5.97], [10.056, 0.087, 11.491], [1.938, 1.7, 6.885], [7.77, 4.581, 5.562], [6.352, 8.117, 6.056], [4.83, 7.526, 5.912], [7.472, 4.901, 10.135], [6.118, 0.368, 10.488], [9.46, 2.413, 12.235], [3.028, 2.708, 6.183], [8.93, 8.846, 8.984], [8.822, 5.449, 9.29], [8.655, 2.882, 7.08], [9.341, 1.893, 9.535], [4.957, 10.38, 11.517], [3.342, 5.826, 13.236], [2.311, 9.883, 11.962], [9.086, 1.367, 11.068], [7.491, 9.409, 8.44], [9.236, 10.458, 5.353], [0.541, 7.594, 7.871], [0.797, 9.538, 11.422], [6.641, 9.567, 5.324], [3.904, 3.24, 8.532], [10.012, 4.357, 8.902], [6.684, 9.545, 9.801], [6.643, 8.289, 7.639], [3.214, 7.005, 9.634], [6.549, 4.621, 11.519], [4.273, 8.081, 12.466], [7.672, 0.173, 7.431], [4.341, 3.539, 15.38], [0.144, 10.117, 7.638], [0.609, 8.67, 5.469], [5.844, 3.1, 6.768], [0.024, 8.908, 8.719], [0.727, 7.261, 6.27], [7.322, 1.73, 5.245], [0.491, 6.634, 11.16], [2.61, 3.692, 12.099], [1.687, 6.659, 10.062], [1.306, 0.767, 5.713], [0.179, 10.134, 6.008], [3.766, 9.265, 11.479], [0.671, 2.4, 7.686], [0.779, 5.52, 12.294], [3.73, 6.478, 6.537], [7.495, 7.1, 5.51], [5.36, 1.156, 9.267], [7.357, 3.101, 6.151], [5.16, 5.405, 21.068], [9.854, 1.806, 17.633], [7.467, 7.232, 24.327], [1.325, 3.977, 20.67], [2.679, 0.186, 18.911], [8.615, 1.983, 24.755], [7.978, 0.319, 19.078], [8.941, 3.734, 22.942], [10.237, 3.598, 19.458], [4.232, 5.197, 17.33], [3.364, 5.479, 24.753], [0.967, 3.73, 22.749], [0.928, 8.982, 24.708], [1.312, 0.182, 20.654], [5.821, 3.913, 16.95], [8.616, 8.981, 24.755], [6.528, 3.668, 20.619], [6.216, 3.735, 22.743], [3.718, 2.03, 19.21], [9.088, 9.058, 19.5], [1.238, 7.254, 20.645], [7.467, 3.732, 24.329], [3.37, 8.986, 24.752], [6.174, 8.984, 24.696], [4.806, 8.985, 23.222], [2.816, 3.904, 19.247], [10.058, 8.983, 23.233], [3.37, 1.983, 24.751], [7.914, 7.503, 18.994], [3.686, 3.732, 22.934], [10.158, 1.628, 20.96], [7.642, 9.043, 20.941], [5.214, 0.309, 19.182], [3.691, 7.233, 22.942], [9.898, 7.062, 16.56], [4.806, 1.984, 23.222], [7.47, 0.231, 24.328], [0.926, 1.984, 24.71], [10.058, 1.984, 23.234], [2.22, 3.731, 24.332], [1.17, 0.62, 17.276], [0.173, 0.448, 15.482], [8.939, 7.236, 22.937], [6.17, 5.483, 24.699], [2.22, 7.232, 24.333], [6.217, 7.231, 22.741], [0.969, 7.235, 22.748], [7.631, 5.392, 20.451], [3.69, 0.235, 22.935], [10.331, 8.995, 21.13], [1.356, 9.063, 17.048], [2.225, 0.232, 24.334], [2.257, 1.999, 20.709], [3.938, 8.961, 19.321], [7.293, 5.232, 17.307], [10.467, 5.581, 21.09], [7.666, 1.993, 20.927], [0.922, 5.487, 24.7], [2.49, 5.666, 20.899], [8.612, 5.485, 24.752], [4.804, 5.482, 23.224], [3.949, 5.612, 19.377], [6.174, 1.985, 24.696], [5.097, 9.042, 21.069], [9.483, 8.642, 14.143], [6.61, 7.205, 20.623], [5.028, 2.026, 21.05], [8.943, 0.232, 22.943], [0.968, 0.232, 22.753], [6.218, 0.232, 22.742], [6.522, 0.294, 20.715], [10.054, 5.486, 23.228], [8.554, 2.947, 14.068], [0.012, 7.556, 19.028], [5.519, 0.36, 15.01], [9.162, 10.01, 15.105], [1.51, 4.237, 14.488], [7.861, 3.192, 18.828], [5.939, 5.961, 12.248], [2.216, 2.293, 17.533], [8.92, 5.548, 18.517], [4.317, 1.686, 15.016], [5.019, 1.86, 17.029], [7.452, 4.023, 12.704], [0.105, 0.001, 19.016], [2.411, 8.97, 20.82], [6.148, 10.363, 17.113], [9.186, 2.02, 19.311], [8.173, 0.678, 14.187], [1.016, 7.266, 17.195], [2.813, 0.952, 15.459], [2.626, 7.27, 18.881], [7.154, 3.113, 15.514], [5.315, 3.632, 18.992], [5.188, 7.257, 19.252], [2.145, 6.594, 15.99], [8.27, 9.53, 16.616], [4.694, 9.086, 17.376], [2.325, 4.371, 16.519], [0.88, 5.374, 17.868]]}, "structure_after_r2SCAN": {"cell_angstrom": [10.5, 10.5, 30.0], "elements": "O O O O Si O Si O O O O O Si O O Si Si Si O Si Si O O O Si O Si O O Si O O O Si O O O O O Si Si O O Si O O O O O Si Si O O O O O O Si Si O Si O O O Si Si O O Si O O Si O O Hf Hf O O O O O O O O O Hf Hf O Hf O Hf Hf Hf Hf O O Hf O Hf O O O O O O O O Hf Hf O Hf Hf Hf O O O Hf O O O O O O Hf O Hf O O O O O O Hf Hf O O O Hf O O O O Hf Hf Ce O O W O O O O Ce W O O O O Ce W O W O O O O O O O O Ce O", "tags": "1011000011011110101110010000111011011111000100010111010000001110010100101121121211222112121112222122121112122222112222212112111112122121111222121111111111111111111111111111", "positions_angstrom": [[3.619, 8.648, 9.942], [8.443, 6.073, 7.786], [5.362, 3.719, 11.157], [4.375, 2.37, 13.109], [9.724, 2.888, 8.267], [2.887, 0.908, 7.972], [4.263, 3.494, 6.939], [10.034, 6.24, 5.776], [0.929, 9.295, 9.936], [0.362, 8.025, 11.997], [4.219, 4.968, 6.273], [9.641, 6.476, 10.272], [3.853, 1.71, 9.061], [4.194, 6.214, 10.616], [3.376, 1.893, 10.598], [7.697, 0.242, 5.797], [3.993, 2.976, 11.641], [8.454, 5.959, 6.153], [7.457, 1.135, 11.118], [2.118, 4.96, 12.923], [4.553, 6.603, 12.139], [3.634, 6.554, 8.134], [2.22, 6.694, 5.97], [9.978, 0.081, 11.484], [1.938, 1.7, 6.885], [7.77, 4.581, 5.562], [6.352, 8.117, 6.056], [4.83, 7.526, 5.912], [7.53, 4.983, 10.107], [6.143, 0.402, 10.47], [9.65, 2.513, 12.001], [3.028, 2.708, 6.183], [8.924, 8.825, 8.955], [8.857, 5.478, 9.259], [8.655, 2.882, 7.08], [9.311, 1.851, 9.459], [4.968, 10.462, 11.502], [3.43, 5.935, 13.148], [2.326, 9.898, 11.916], [9.097, 1.372, 10.997], [7.491, 9.409, 8.44], [9.236, 10.458, 5.353], [0.541, 7.594, 7.871], [0.748, 9.543, 11.546], [6.641, 9.567, 5.324], [3.904, 3.24, 8.532], [10.012, 4.357, 8.902], [6.698, 9.561, 9.811], [6.643, 8.289, 7.639], [3.267, 7.074, 9.616], [6.668, 4.692, 11.496], [4.373, 8.175, 12.408], [7.672, 0.173, 7.431], [5.274, 4.352, 14.846], [0.144, 10.117, 7.638], [0.609, 8.67, 5.469], [5.844, 3.1, 6.768], [0.024, 8.908, 8.719], [0.727, 7.261, 6.27], [7.322, 1.73, 5.245], [0.505, 6.68, 11.112], [2.691, 3.881, 11.885], [1.768, 6.701, 10.111], [1.306, 0.767, 5.713], [0.179, 10.134, 6.008], [3.782, 9.342, 11.438], [0.671, 2.4, 7.686], [0.741, 5.503, 12.219], [3.73, 6.478, 6.537], [7.495, 7.1, 5.51], [5.379, 1.162, 9.232], [7.357, 3.101, 6.151], [6.305, 6.517, 20.522], [11.017, 2.837, 17.279], [8.676, 8.349, 23.826], [2.538, 5.094, 20.165], [3.928, 1.315, 18.357], [9.824, 3.099, 24.254], [9.207, 1.489, 18.656], [10.15, 4.85, 22.441], [11.451, 4.739, 18.965], [5.268, 6.224, 16.741], [4.574, 6.595, 24.251], [2.177, 4.846, 22.248], [2.138, 10.098, 24.206], [2.547, 1.233, 20.176], [6.864, 4.928, 16.468], [9.826, 10.097, 24.254], [7.691, 4.838, 20.126], [7.425, 4.851, 22.241], [4.999, 3.113, 18.772], [10.29, 10.15, 18.894], [2.389, 8.395, 20.126], [8.677, 4.849, 23.827], [4.58, 10.102, 24.25], [7.384, 10.1, 24.195], [6.016, 10.101, 22.72], [4.062, 4.935, 18.834], [11.268, 10.1, 22.732], [4.579, 3.1, 24.25], [9.036, 8.579, 18.478], [4.896, 4.849, 22.433], [11.342, 2.743, 20.484], [8.869, 10.131, 20.399], [6.478, 1.404, 18.725], [4.9, 8.35, 22.441], [11.038, 7.844, 16.128], [6.016, 3.101, 22.72], [8.68, 1.348, 23.827], [2.135, 3.101, 24.208], [11.267, 3.1, 22.733], [3.429, 4.848, 23.831], [2.379, 1.732, 16.848], [1.355, 1.762, 14.994], [10.149, 8.352, 22.436], [7.379, 6.6, 24.198], [3.429, 8.349, 23.831], [7.426, 8.348, 22.239], [2.178, 8.352, 22.247], [8.807, 6.539, 19.991], [4.899, 1.352, 22.434], [11.551, 10.082, 20.627], [2.083, 10.129, 16.343], [3.434, 1.349, 23.832], [3.438, 3.055, 20.203], [5.228, 10.126, 18.759], [8.317, 6.282, 16.769], [11.684, 6.692, 20.609], [8.853, 3.149, 20.476], [2.132, 6.604, 24.199], [3.67, 6.843, 20.292], [9.822, 6.602, 24.25], [6.013, 6.599, 22.722], [5.049, 6.741, 18.778], [7.383, 3.102, 24.194], [6.33, 10.139, 20.543], [10.957, 9.781, 13.812], [7.76, 8.331, 20.104], [6.216, 3.162, 20.542], [10.152, 1.349, 22.441], [2.178, 1.348, 22.251], [7.427, 1.348, 22.241], [7.784, 1.385, 20.237], [11.263, 6.602, 22.726], [9.375, 3.55, 13.755], [1.141, 8.586, 18.519], [6.604, 1.565, 14.467], [10.65, 10.902, 15.095], [1.692, 4.523, 14.398], [9.045, 4.386, 18.425], [6.057, 6.029, 12.256], [3.311, 3.496, 16.869], [9.998, 6.655, 17.972], [5.152, 2.465, 14.793], [6.013, 2.864, 16.7], [7.63, 4.099, 12.634], [1.412, 0.97, 18.542], [3.672, 10.056, 20.252], [7.618, 11.64, 16.573], [10.354, 3.21, 18.924], [9.159, 1.296, 14.606], [2.166, 8.305, 16.694], [4.035, 1.347, 15.547], [3.749, 8.484, 18.179], [8.262, 3.771, 15.472], [6.507, 4.747, 18.464], [6.314, 8.359, 18.717], [3.202, 7.671, 15.389], [9.978, 10.373, 16.743], [6.244, 10.307, 16.852], [3.347, 5.415, 15.872], [2.242, 6.466, 17.446]]}, "run_times": ["melt and quench of 2 cells with the learned potential PET-MAD, 64 runs (172 atoms): 3,196 to 5,453 s each on 4 vCPUs (AMD EPYC).", "r²SCAN relaxation, 128 runs (172 atoms): 432 to 8,788 s each on 16 vCPUs (AMD EPYC, Intel Xeon).", "HSE06 single point, 4 runs (172 atoms): 599 to 1,943 s each on 16 vCPUs (AMD EPYC, Intel Xeon)."]}